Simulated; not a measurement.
{"formula": "RbF", "space_group": "Fm-3m", "property": "the elastic constants, and the bulk, shear and Young's moduli", "method": {"name": "small strains, starting from the crystal as relaxed in revTPSS", "program": "VASP 6.6.1", "run_in": "revTPSS", "as_run": ["VASP strained the relaxed crystal, in revTPSS."], "in_general": "The cell is strained slightly along each independent direction, its atoms are relaxed, and the elastic constants are read from the stresses, in the ground state's own method and magnetic order. The moduli are Hill's means for a dense polycrystal at 0 K. They say how a perfect crystal gives at first, and nothing of when it yields or breaks. Our DFT code, VASP or ABINIT gives the forces and stresses, and our own scripts fit the constants to them. Outside our DFT code they also relax the atoms, and they correct VASP's stress for its cutoff."}, "notes": ["VASP strained the relaxed crystal, in revTPSS."], "structure": {"cell": {"a": 5.705}, "sites": [["Rb", "4a", 0, 0, 0], ["F", "4b", 0.5, 0.5, 0.5]], "relaxed_in": "revTPSS", "starting_structure": "a measured one from the Crystallography Open Database"}, "values": {"bulk_modulus_in_GPa": 24, "shear_modulus_in_GPa": 14, "Young's_modulus_in_GPa": 35}, "notes_on_the_results": {"notes": ["Elastic constants in GPa (atoms relaxed under strains of about 1%): C₁₁ = 49.5, C₁₂ = 11.4, C₄₄ = 11.1.", "A polycrystal, by Hill's mean: bulk modulus 24.1 GPa, shear modulus 13.8 GPa, Young's modulus 34.7 GPa, Poisson's ratio 0.26."]}, "run_times": {"this_calculation": ["The learned potential PET-OMat, finite-difference Hessian to precondition DFT's relaxation, 2 runs (2 atoms): 1 s each on 4 vCPUs (AMD EPYC).", "VASP, revTPSS relaxation in a fixed cell for the elastic constants, 2 runs (2 atoms, 7×7×7 k-mesh, 1 step): 26 to 27 s each on 4 vCPUs (Intel Xeon).", "Together these used 3.7 vCPU-minutes."]}}